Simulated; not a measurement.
{"formula": "LuNi4Cd", "space_group": "F-43m", "property": "Bader charges", "method": {"name": "r²SCAN, with Bader's analysis of the density", "program": "our DFT code", "known_error": "In our tests on over 100 crystals, our DFT code's and VASP's mean charges of an element differed by 0.01 e in the median, and by about 0.3 e at most, in perchlorates, where our DFT code's match a calculation with all the electrons."}, "notes": ["A Bader charge is not an oxidation state: in a salt it's usually smaller, and in an alloy it also counts how the atoms share the space.", "Our own script averages the atoms' charges, and gives any maximum of the density on a bond between two like atoms of a non-metal or metalloid to those atoms.", "Electrons between the atoms, as in an electride, count as an atom's unless the density has a maximum there."], "caution": "The crystal's structure or ground state is in some doubt; see the notes after the results.", "structure": {"cell": {"a": 6.901}, "sites": [["Lu", "4a", 0, 0, 0], ["Ni", "16e", 0.6242, 0.6242, 0.6242], ["Cd", "4c", 0.25, 0.25, 0.25]], "relaxed_in": "r²SCAN", "starting_structure": "a calculated one from the Materials Project"}, "values": {"mean_charges_e": {"Lu": 1.58, "Ni": -0.42, "Cd": 0.08}, "mean_basin_volumes_Å3": {"Lu": 13.2, "Ni": 13.1, "Cd": 16.6}}, "ground_state": {"method": "r²SCAN", "program": "our DFT code", "energy_above_hull_meV_per_atom": 0, "magnetic_order": "none", "kind_of_order_is_decided_in_this_method": false}, "notes_on_the_results": {"notes": ["The remaining notes are on the crystal's structure and ground state.", "A rougher run with a net moment of 1 μB held in the primitive cell lay 6.2 meV per atom lower, so a state with moments probably lies lower."]}, "run_times": {"this_property": ["Our DFT code, r²SCAN single point with Bader charges (6 atoms, 10×10×10 k-mesh): 22 s on 4 vCPUs (AMD EPYC)."]}}